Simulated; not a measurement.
{"formula": "Ba2Nb2O7", "space_group": "C2/m", "property": "relaxed structure and formation energy", "method": {"name": "r²SCAN", "program": "dft", "known_error": "On oxides and halides in our tests, it missed measured formation enthalpies by 0.07 eV per atom and volumes by 1% on average. Its competing phases and elements may have used any of our builds. Put on one zero, their energies agreed within 0.13 meV per atom in nine of ten, but about one magnetic run in fifty ended in another state."}, "notes": ["A learned potential took the relaxation's first steps, and DFT finished it. No distortion of lower symmetry was looked for, except any that an order of spins or orbitals brings, so the crystal may be unstable against one.", "The hull is built from a list of measured and predicted phases of these elements, in the same method. Most of those were relaxed by a learned potential and then loosely by DFT, which in a few left the potential's cell as it was.", "In our tests the cohesive energies of 22 transition metals missed by 0.4 eV per atom on average, and a compound carries its elements' errors in proportion.", "A label such as O1 counts that element's sites, in the structure's order.", "The formation energy is relative to bcc Ba, bcc Nb and O₂ molecules.", "In a wide-gap oxide of Ti, V, Nb, Ta, Mo or W, the gap in r²SCAN is typically 0 to 15% below the measured edge of absorption, by our tests."], "structure": {"cell": {"a": 8, "b": 10.5, "c": 5.454, "beta": 101.44}, "sites": [["Ba", "4g", 0, 0.3024, 0], ["Nb", "4i", 0.2239, 0, 0.4161], ["O", "2c", 0, 0, 0.5], ["O", "4i", 0.3845, 0, 0.7057], ["O", "8j", 0.2411, 0.1432, 0.2315]], "relaxed_in": "r²SCAN", "before_relaxation": {"source": "a calculated one from the Alexandria database", "space_group": "C2/m", "cell": {"a": 8.118, "b": 10.66, "c": 5.535, "beta": 101.77}, "sites": [["Ba", "4g", 0, 0.3042, 0], ["Nb", "4i", 0.2216, 0, 0.4129], ["O", "2c", 0, 0, 0.5], ["O", "4i", 0.3837, 0, 0.7033], ["O", "8j", 0.2392, 0.143, 0.2277]]}}, "values": {"formation_energy_eV_per_atom": -3.081, "energy_above_hull_meV_per_atom": 105, "cohesive_energy_eV_per_atom": 6.43, "band_gap_eV": 4.81, "gap_is_direct": false, "least_direct_gap_eV": 4.82, "density_g_per_cm3": 4.23, "volume_Å3_per_atom": 20.41, "magnetic_order": "none", "dimensions_of_bonding": 3, "is_polar": false, "nearest_neighbours_Å": {"Nb–O": 1.83, "Ba–O": 2.67}, "neighbours": {"Ba": "6 O (4 at 2.67 and 2 at 2.69 Å)", "Nb": "4 O (3 at 1.83 and 1 at 1.93 Å) [NbO₄ tetrahedron]", "O1": "2 Nb at 1.93 Å (180° apart)", "O2": "1 Nb at 1.83 Å and 2 Ba at 2.67 Å", "O3": "1 Nb at 1.83 Å and 2 Ba at 2.67 and 2.69 Å"}, "shortest_distances_of_other_pairs_Å": {"Nb–Nb": 3.87}, "lowest_mixture_of_other_formulas": [{"formula": "Ba5Nb4O15", "space_group": "P-3m1", "share_of_atoms": 0.727, "formation_energy_eV_per_atom": -3.21, "structure_is_from": "the Materials Project"}, {"formula": "BaNb2O6", "space_group": "P2_1/c", "share_of_atoms": 0.273, "formation_energy_eV_per_atom": -3.121, "structure_is_from": "the Materials Project"}], "energy_above_that_mixture_meV_per_atom": 105}, "notes_on_the_results": {"notes": ["Through its 6 O, Ba shares edges with 3 Ba, and corners with 6 Nb. Through its 4 O, Nb shares corners with 6 Ba and 1 Nb (Nb–O–Nb 180°).", "Another structure of this formula, one built by analogy with a form of Sr₂Nb₂O₇, in space group Cmc2_1, lies 95 meV per atom below the crystal. That structure has a formation energy of −3.176 eV per atom and 15.0 Å³ per atom, and is listed with 22 atoms in its primitive cell. On its own mesh of k-points, that structure's gap is 3.3 eV in r²SCAN.", "No moments survive from a start with parallel spins.", "The band gap is indirect, from a point near k = (0, 0.39, 0) to Γ. At their nearest, the two edges' k-points lie 0.24 Å⁻¹ apart. The least direct gap lies at Γ. Here k is in the reciprocal axes of the conventional cell."]}, "run_times": {"relaxation_and_ground_state": ["The learned potential PET-MAD, first guess at the structure, which DFT may not use (11 atoms): 13 s on 4 vCPUs (AMD EPYC).", "r²SCAN single point, 2 runs (11 atoms): 7 s (48 k-points, spin-polarised) and 10 s (200 k-points) on 4 vCPUs (AMD EPYC 9R45).", "r²SCAN relaxation (11 atoms, 48 k-points, 7 steps): 12 s on 4 vCPUs (Intel Xeon).", "r²SCAN single point with band energies, 2 runs (11 atoms, 48 k-points): 12 s (bands at 106 k-points) and 17 s (bands at 14 k-points) on 4 vCPUs (Intel Xeon).", "Together these used 4.7 vCPU-minutes."]}}